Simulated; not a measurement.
{"formula": "BaSi7N10", "space_group": "Pc", "property": "point defect", "of": {"defect": "S on N's site", "site": ["N", "2a", 0.2154, 0.159, 0.3417]}, "method": {"name": "HSE06 supercell at one k-point, with the atoms held where r²SCAN left them after a search in PBEsol, and corrected for its size", "program": "VASP 6.6.1, with our DFT code for the band gap and the permittivities, and pydefect 0.10.1 for the correction", "known_error": "Twenty donors' levels were 0.13 eV from measured ones on average, but the eight deeper than 0.1 eV were 0.3 off and the worst 1.2."}, "notes": ["Only the nearest neighbours are listed, so longer bonds may be left out.", "The remaining notes are on the crystal's structure and ground state.", "The gap in r²SCAN is typically 20 to 30% too narrow, by our tests."], "caution": "Some of these results are doubtful; see the notes after them.", "structure": {"cell": {"a": 6.873, "b": 6.718, "c": 9.626, "beta": 106.22}, "sites": [["Ba", "2a", 0.0003, 0.0947, 0.0009], ["Si", "2a", 0.1103, 0.3759, 0.3648], ["Si", "2a", 0.2932, 0.3655, 0.6798], ["Si", "2a", 0.4202, 0.0269, 0.3442], ["Si", "2a", 0.476, 0.3713, 0.9851], ["Si", "2a", 0.603, 0.0276, 0.6563], ["Si", "2a", 0.6635, 0.3814, 0.2888], ["Si", "2a", 0.8508, 0.3939, 0.5996], ["N", "2a", 0.0718, 0.3885, 0.5407], ["N", "2a", 0.2154, 0.159, 0.3417], ["N", "2a", 0.2559, 0.4156, 0.8487], ["N", "2a", 0.3913, 0.1324, 0.6963], ["N", "2a", 0.4616, 0.4629, 0.1487], ["N", "2a", 0.5137, 0.1171, 0.0003], ["N", "2a", 0.6379, 0.1307, 0.307], ["N", "2a", 0.6744, 0.4996, 0.9486], ["N", "2a", 0.8009, 0.1678, 0.6546], ["N", "2a", 0.881, 0.4223, 0.2352]], "relaxed_in": "r²SCAN", "starting_structure": "a calculated one from the Materials Project"}, "values": {"host_band_gap_eV": 5.27, "stable_charges": null, "transition_levels": [{"charges": "+1/0", "above_valence_band_eV": 4.06, "below_conduction_band_eV": 1.21}, {"charges": "0/-1", "above_valence_band_eV": 4.2, "below_conduction_band_eV": 1.08}, {"charges": "-1/-3", "above_valence_band_eV": null, "below_conduction_band_eV": null}]}, "ground_state": {"method": "r²SCAN", "program": "our DFT code", "energy_above_hull_meV_per_atom": 0, "magnetic_order": "none"}, "notes_on_the_results": {"notes": ["Charges from +1 to −3 were calculated, in a supercell of 72 atoms whose images lie 9.6 Å apart. There, at one mean-value k-point, away from Γ, VASP relaxed 21 defect structures with PBEsol, and then, with r²SCAN, the best at each charge that the defect held. A relaxation stops, often at its first step in the second functional, once it is predicted to gain under 4 meV more in the first or 8 meV in the second, and that gain is counted. One that runs out of steps may have up to 50 meV left. The size correction (after Kumagai and Oba) uses a static permittivity of 10.6 to 13.8 by axis. Of three sites it is on the one that is lowest at a charge of +1, by 1.46 and 2.64 eV in PBEsol. Its other charges were started only there, and on another site its levels may differ. Of the ten sites that N has, only three were calculated.", "VASP then ran HSE06 on five of the defect's structures and on the perfect cell, with the atoms held. Those are the states that were stable in r²SCAN or might become so, and the hybrid hasn't tested any other charge. The valence-band top is the perfect cell's highest level, moved by r²SCAN's step from its k-point to the true top, and the gap of 5.3 eV is HSE06's by our DFT code.", "The study in r²SCAN has these doubts. At a charge of −3, but for the move of the conduction-band bottom to HSE06's, electrons are bound hardly more deeply than in the perfect crystal, if at all, and may lie on the host. So that charge isn't counted. Whether a charge more negative than −1 is stable isn't known, since that turns on an energy that this method can't give. The hybrid ran only on its structures, so a level beside a charge of −3 isn't settled here either.", "As the Fermi level rises through the gap, the defect's charge seems to go from +1 to 0, then −1, then −3. (+1/0) lies 4.06 eV above the valence-band top and 1.21 eV below the conduction-band bottom. (0/−1) lies 4.20 eV above the valence-band top and 1.08 eV below the conduction-band bottom. (−1/−3) isn't settled, and came out 4.76 eV above the valence-band top and 0.52 eV below the conduction-band bottom. It takes more than one electron at once (negative U), and there the charge −2 lies 0.33 eV higher.", "Counting from the valence-band top, the study from r²SCAN's energies, in the same gap, has (+1/0) at 4.04 eV; (0/−1) at 4.26 eV; (−1/−3) at 4.78 eV. Not all of that study's levels are settled.", "At a charge of +1, it has 2 Si at 2.12 Å, where N had 2 Si at 1.66 Å, and lies 0.4 Å off the site. At a charge of 0, with one unpaired electron and 56% of the atoms' spin on one Si and one S, it has 2 Si at 2.10 to 2.22 Å, where N had 2 Si at 1.66 Å, and lies 0.6 Å off the site. At a charge of −1, it has 2 Si at 2.07 to 2.39 Å and 1 Ba at 2.97 Å, where N had 2 Si at 1.66 Å and 1 Ba at 2.95 Å, and lies 0.8 Å off the site. At a charge of −3, it has 2 Si at 2.08 to 2.27 Å and 1 Ba at 3.02 Å, where N had 2 Si at 1.66 Å and 1 Ba at 2.95 Å, and lies 0.6 Å off the site.", "The charge 0 is stable by only 0.07 eV, which is within this method's error, so it may not be stable at all. HSE06 often makes so wide a gap too narrow, by a few tenths of an eV or, in the widest, by over 2 eV, so levels may lie further from one edge or both than is given, and one just inside the true gap may be missed."]}, "run_times": {"this_property": ["Our DFT code, r²SCAN single point (36 atoms, 24 k-points): 26 s on 4 vCPUs (AMD EPYC).", "Our DFT code, HSE06 single point with band energies (36 atoms, 12 k-points, bands at 1 k-point): 98 s on 16 vCPUs (AMD EPYC).", "Our DFT code, r²SCAN single point with band energies (36 atoms, 48 k-points, bands at 4 k-points): 15 s on 16 vCPUs (AMD EPYC).", "Our DFT code, r²SCAN DFPT Γ-point phonons, permittivity and Born charges with their ground state (36 atoms, 24 k-points, further k-points of its own for the field's response): 1.8 min on 16 vCPUs (AMD EPYC).", "pydefect, finite-size charge corrections, 26 runs: 2 to 3 s each on 4 vCPUs, summing to 69 s.", "Its runs, timed or not, include those on the perfect crystal, and the semilocal search for the defect's structures."]}}